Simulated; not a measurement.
{"formula": "C4H4ILiO5", "space_group": "P2_1/c", "property": "orbital make-up of the electronic states", "method": {"name": "r²SCAN+rVV10, with Löwdin's projections of the states", "program": "our DFT code", "known_error": "In our tests on 61 crystals, our DFT code and VASP agreed within 0.05 eV on a centre and 1 point on a share nine times in ten, but another choice of orbitals often changes a share by 10 to 60% of itself, and typically moves a centre by 0.1 eV, or by 0.3 for an early metal's d and 0.7 for a metal's p."}, "notes": ["Our DFT code projects the states on free atoms' orbitals, made orthogonal by Löwdin's method, and our own script averages over energy, so counts and shares are approximate.", "A shell's centre is the mean energy of the middle 80% of its filled states, over all its element's atoms, and its marks are the means around their 10% and 90% points. Its count includes its share of the bonds, so a formally empty shell has one too.", "What a shell has below the lowest energy that is counted, as in the 2s bands of N, O and F, is left out, so its count can be short.", "Energies are from the valence-band top, and states are counted down to −12 eV. A shell may have gaps between its marks, so its centre is a mean and needn't be a level. Weight in a distant band can pull a mark far out, and the centre too.", "The shares of the highest filled and the lowest empty state are means over any states that are degenerate with them. Those within 0.3 eV can differ, since a flatter band nearby can outweigh that state.", "The rest of the states lies in shells that aren't named, such as most elements' outer s, or in no orbital, as between the atoms. Most metals' empty p shells aren't projected on, so their neighbours' counts and shares take in part of that weight.", "These states are calculated without spin–orbit coupling, which would split I 5p.", "The remaining notes are on the crystal's structure and ground state.", "The gap in r²SCAN+rVV10 is typically 20 to 30% too narrow, by our tests.", "With spin–orbit coupling a gap in r²SCAN+rVV10 is usually too narrow, so it needn't be nearer the real one than the gap without."], "caution": "The crystal's structure or ground state is in some doubt; see the notes after the results.", "structure": {"cell": {"a": 7.325, "b": 6.651, "c": 15.644, "beta": 107.95}, "sites": [["Li", "4e", 0.1509, 0.0366, 0.4659], ["H", "4e", 0.1264, 0.5809, 0.2027], ["H", "4e", 0.2444, 0.6009, 0.4362], ["H", "4e", 0.3666, 0.1731, 0.0362], ["H", "4e", 0.4538, 0.2237, 0.4696], ["C", "4e", 0.1699, 0.7289, 0.2307], ["C", "4e", 0.1907, 0.7515, 0.3268], ["C", "4e", 0.1989, 0.6917, 0.5817], ["C", "4e", 0.2076, 0.6331, 0.6763], ["O", "4e", 0.0949, 0.6607, 0.048], ["O", "4e", 0.1785, 0.5875, 0.8624], ["O", "4e", 0.2227, 0.5786, 0.3698], ["O", "4e", 0.2999, 0.5951, 0.5437], ["O", "4e", 0.3758, 0.1981, 0.5082], ["I", "4e", 0.3105, 0.1554, 0.2176]], "relaxed_in": "r²SCAN+rVV10", "starting_structure": "a measured one from the Crystallography Open Database"}, "values": {"filled_shells": {"H 1s": {"electrons_per_atom": 0.4, "centre_eV": -6.72, "lower_mark_eV": -9.2, "upper_mark_eV": -3.5}, "C 2p": {"electrons_per_atom": 2.2, "centre_eV": -5.34, "lower_mark_eV": -9.5, "upper_mark_eV": -1.5}, "O 2p": {"electrons_per_atom": 4.8, "centre_eV": -3.76, "lower_mark_eV": -7.7, "upper_mark_eV": -1.2}, "I 5p": {"electrons_per_atom": 4.9, "centre_eV": -1.23, "lower_mark_eV": -4.2, "upper_mark_eV": -0.2}}, "shares_within_0.3_eV_of_the_valence_band_top_percent": {"I 5p": 69, "O 2p": 18, "C 2p": 11, "the rest": 1}, "shares_within_0.3_eV_of_the_conduction_band_bottom_percent": {"C 2p": 65, "O 2p": 25, "I 5p": 4, "H 1s": 1, "the rest": 5}, "shares_of_the_highest_filled_state_percent": {"I 5p": 66, "C 2p": 29, "O 2p": 4, "the rest": 1}, "shares_of_the_lowest_empty_state_percent": {"C 2p": 63, "O 2p": 25, "I 5p": 6, "H 1s": 1, "the rest": 5}}, "ground_state": {"method": "r²SCAN+rVV10", "program": "our DFT code", "energy_above_hull_meV_per_atom": 177, "magnetic_order": "none"}, "notes_on_the_results": {"notes": ["The remaining notes are on the crystal's structure and ground state.", "Its volume ends 7% smaller than in the measured structure from which it began. The calculation leaves out thermal and zero-point expansion.", "The ground state's band edges weren't searched for again with spin–orbit coupling, so its gap with that may be too wide."]}, "run_times": {"this_property": ["Our DFT code, r²SCAN+rVV10 single point with density of states (60 atoms, 48 k-points, 288-point k-mesh for the density of states): 2.2 min on 16 vCPUs (AMD EPYC)."]}}